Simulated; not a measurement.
{"formula": "Sr3PdZn", "space_group": "P2_1/m", "property": "plasma frequency and Fermi velocity", "method": {"name": "r²SCAN", "program": "The DFT code and BoltzTraP2 26.3.1", "known_error": "In our tests on 28 metals, its plasma frequencies missed the measured ones by 13% in the median and were mostly too high, most of all in the magnets Fe and FeSn, at 1.7 and 2.6 times the measured."}, "notes": ["BoltzTraP2 interpolated the bands from 1208 irreducible k-points. The sums over the Fermi surface are at 300 K, without spin–orbit coupling. The plasma frequency is Drude's, unscreened. All electrons are taken to have one mean free path λ, which isn't calculated. Correlations that make electrons heavier are left out."], "values": {"plasma_frequency_eV": 3.12, "rms_fermi_velocity_1e5_m_per_s": 3.96, "resistivity_times_mean_free_path_1e-16_ohm_m2": 22.1, "lowest_plasma_frequency_eV": 2.75, "highest_plasma_frequency_eV": 3.48, "resistivity_times_mean_free_path_along_best_axis_1e-16_ohm_m2": 20.1, "resistivity_times_mean_free_path_along_worst_axis_1e-16_ohm_m2": 27.4}, "structure": {"cell": {"a": 7.42, "b": 4.305, "c": 11.191, "beta": 102.47}, "sites": [["Sr", "2e", 0.2244, 0.25, 0.0715], ["Sr", "2e", 0.2512, 0.25, 0.4392], ["Sr", "2e", 0.7632, 0.25, 0.239], ["Pd", "2e", 0.9207, 0.25, 0.7728], ["Zn", "2e", 0.5678, 0.25, 0.7213]], "relaxed_in": "r²SCAN", "starting_structure": "a calculated one from the Alexandria database"}, "ground_state": {"method": "r²SCAN", "program": "dft", "energy_above_hull_meV_per_atom": 45, "magnetic_order": "none"}, "notes_on_the_results": {"notes": ["The plasma frequency is 3.48 eV at 2° from a, 3.11 along b and 2.75 at 2° from the normal to the ab plane, with a root mean square of 3.12. On their own k-mesh, these sums have 0.83 states per eV and atom at the Fermi level.", "The resistivity times λ is 20.1 × 10⁻¹⁶ Ω m² along a, 20.1 along b and 27.4 normal to the ab plane, with a harmonic mean of 22.1."]}, "run_times": {"this_property": ["r²SCAN single point with band energies, 7 runs (10 atoms, 144 k-points): from 13 s (bands at 68 k-points) to 43 s (bands at 1,208 k-points) on 16 vCPUs (AMD EPYC), summing to 2.7 min.", "BoltzTraP2, band interpolation and Boltzmann transport, 4 runs (10 atoms, 6 bands): from 2 s (68 irreducible k-points) to 5 s (1,208 irreducible k-points) on 4 vCPUs (AMD EPYC), summing to 13 s.", "Together these used 45 vCPU-minutes."]}}